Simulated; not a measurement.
{"formula": "Cu4AgZn8", "space_group": "I4/mmm", "property": "electric field gradients and quadrupole couplings", "method": {"name": "r²SCAN", "program": "dft", "known_error": "In our tests on 74 crystals, 83 quadrupole couplings of various elements lay typically 10% from the measured ones, and within 25% four times in five, though small ones can be far off."}, "notes": ["The gradients are for atoms at rest. Vzz is the tensor's principal value of largest size. A coupling is the size of eQVzz/h, for the isotope's tabulated quadrupole moment Q (Stone, IAEA, INDC(NDS)-0833, 2021). A site's number counts its element's sites in the structure's order."], "caution": "Some of these results are doubtful; see the notes after them.", "structure": {"cell": {"a": 8.495, "c": 4.938}, "sites": [["Cu", "8f", 0.25, 0.25, 0.25], ["Ag", "2a", 0, 0, 0], ["Zn", "8i", 0.3389, 0, 0], ["Zn", "8j", 0.285, 0.5, 0]], "relaxed_in": "r²SCAN", "starting_structure": "a calculated one from the Alexandria database"}, "values": {"sites": {"Cu": {"Vzz_1e21_V_per_m2": -3.73, "asymmetry": 0.2, "Vzz_axis": "at 18° to its shortest bond (to Cu)", "isotope": "63Cu", "quadrupole_coupling_size_MHz": 19.8, "highest_NQR_line_MHz": 9.97}, "Ag": {"Vzz_1e21_V_per_m2": -0.56, "asymmetry": 0.0}, "Zn1": {"Vzz_1e21_V_per_m2": -4.37, "asymmetry": 0.52, "isotope": "67Zn", "quadrupole_coupling_size_MHz": 12.9, "highest_NQR_line_MHz": 3.69}, "Zn2": {"Vzz_1e21_V_per_m2": -6.44, "asymmetry": 0.38, "isotope": "67Zn", "quadrupole_coupling_size_MHz": 19.0, "highest_NQR_line_MHz": 5.55}}}, "ground_state": {"method": "r²SCAN", "program": "dft", "energy_above_hull_meV_per_atom": 38, "magnetic_order": "none"}, "notes_on_the_results": {"notes": ["By Löwdin's projections, Cu's d orbitals hold 9.82 electrons, and dxy + dx²−y² − (dxz + dyz)/2 − dz² is +0.02, with z along the axis of Vzz. These counts move charge from anions to cations, so they compare only between sites with like neighbours, and to about 0.03 electron. A positive imbalance makes Vzz more positive, but uneven p orbitals, which aren't counted, often outweigh it.", "At Ag, Zn1 and Zn2, a coarser mesh of k-points may change the gradient by up to a quarter, or by 0.04 × 10²¹ V/m² where it is small."]}, "run_times": {"this_property": ["r²SCAN single point with electric field gradients (13 atoms, 1,215 k-points): 12 s on 16 vCPUs (AMD EPYC).", "r²SCAN single point with electric field gradients (13 atoms, 500 k-points): 21 s on 4 vCPUs (AMD EPYC).", "r²SCAN single point (13 atoms, 500 k-points): 37 s on 4 vCPUs (AMD EPYC).", "Together these used 7.1 vCPU-minutes."]}}